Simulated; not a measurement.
{"formula": "SbCl3", "space_group": "Pnma", "property": "effective masses", "method": {"name": "r²SCAN+rVV10 without spin–orbit coupling or phonons, as the bare bands' conductivity masses, averaged over each edge's carriers at 300 K", "program": "The DFT code and BoltzTraP2 26.3.1", "known_error": "We have no test on crystals of molecules, whose masses depend strongly on the functional, and whose real carriers often hop as small polarons."}, "notes": ["A carrier's mass is the harmonic mean over directions.", "The distance to the next band is the least at one k-point, among the states within 0.1 eV of the edge.", "Spin–orbit coupling on its heavy atoms can change the masses markedly.", "Coordinates of k are in the reciprocal axes of the conventional cell.", "The remaining notes are on the crystal's structure and ground state.", "In a crystal of molecules, the gap in r²SCAN+rVV10 was typically 35 to 45% narrower than by G₀W₀ in our tests."], "structure": {"cell": {"a": 7.929, "b": 9.096, "c": 6.262}, "sites": [["Sb", "4c", 0.0197, 0.25, 0.0205], ["Cl", "4c", 0.4377, 0.25, 0.8438], ["Cl", "8d", 0.1792, 0.5652, 0.8687]], "relaxed_in": "r²SCAN+rVV10", "starting_structure": "a calculated one from the Materials Project"}, "values": {"electron_mass_mₑ": 1.2, "electron_masses_by_direction_mₑ": {"along b": 0.74, "along a": 1.6, "along c": 2.1}, "electron_density_of_states_mass_mₑ": 1.4, "effective_density_of_conduction_states_at_300_K_per_cm3": 4.3e+19, "conduction_bottom_at": "Γ", "distance_to_the_next_conduction_band_eV": 0.0, "hole_mass_mₑ": 2.5, "hole_masses_by_direction_mₑ": {"along c": 2.3, "along a": 2.6, "along b": 2.7}, "hole_density_of_states_mass_mₑ": 3.7, "effective_density_of_valence_states_at_300_K_per_cm3": 1.8e+20, "valence_top_at": "near k = (0, 0.44, 0)", "distance_to_the_next_valence_band_eV": 0.0}, "ground_state": {"method": "r²SCAN+rVV10", "program": "dft", "energy_above_hull_meV_per_atom": 0, "magnetic_order": "none"}, "run_times": {"this_property": ["r²SCAN+rVV10 single point with band energies, 6 runs (16 atoms, 24 k-points): from 8 s (bands at 182 k-points) to 51 s (bands at 320 k-points) on 16 vCPUs, summing to 1.9 min.", "r²SCAN+rVV10 single point with band energies (16 atoms, 24 k-points, bands at 1 k-point): 18 s on 4 vCPUs (Intel Xeon).", "BoltzTraP2, band interpolation and Boltzmann transport (16 atoms, 10 bands, 473 irreducible k-points): 9 s on 4 vCPUs (Intel Xeon).", "Together these used 33 vCPU-minutes."]}}